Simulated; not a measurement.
{"property": "how strain changes a hop's barrier", "host": "wurtzite BeO", "formula": "BeO", "defect": "an interstitial Cu", "symbol": "Cu_i", "method": "Plane-wave PAW DFT, in a supercell of 224 sites with one k-point away from Γ, Gaussian smearing of 0.01 eV and no symmetry, at 0 K and without vibrations, dispersion or spin–orbit coupling. The starts are the lowest form and the highest saddle of the lowest path for long-range travel that a search with elastic bands had found in r²SCAN, without strain and with an older build. r²SCAN relaxed the atoms to 0.005 eV/Å without strain, and to 0.01 at each strain of the series. The saddle, to twice those forces, came from a minimum-mode search that tested its curvature and order once but not its ends, and was mostly followed by relaxations across that mode and our own Newton steps along it. HSE06 and PBEsol each moved the atoms again, without strain. Each method has its own lattice and elastic constants, and its cutoff's middle is 570 eV in r²SCAN, 510 eV in HSE06 and 510 eV in PBEsol. Each relaxed cell was searched for lower electronic states, with an open shell's net spin held. A strained one starts from the unstrained structure and magnetic order, so another form may come lower under strain. Dipoles come from the stress less the perfect supercell's, averaged over the defect's own symmetry.", "known_error": "This kind missed its check against measurements. The main methods missed five measured migration volumes, all small, by 93% of their mean size on average. Only one was in a host with a gap, germanium, where r²SCAN has the right sign but over twice the size. No saddle's anisotropy was checked. A migration volume can depend on the supercell's size, mostly in oxides and Ge. In r²SCAN a larger supercell changed 13 of 77 migration volumes by over 10% and 0.5 Å³, with a median of 19% among those. Ten of them were among the 32 in oxides, and two among the five in Ge.", "definitions": "Strain and stress are positive in tension. The conventional cell's a lies along x and its b in the plane of x and y, and tensors are listed as xx, yy, zz, yz, xz and xy. The elastic dipole is minus the formation energy's slope in the strain, with the atoms' chemical potentials fixed. The relaxation volume is that energy's slope in the pressure, where 1 Å³ is 6.24 meV/GPa. It's the crystal's change of volume at a fixed number of sites. An atom's listed neighbours are only its nearest, and may leave out bonds that are over about a tenth longer. The barrier is the saddle's energy over the lowest form's, which needn't lie beside it, and leaves out the defect's formation. The migration dipole is the saddle's less the mean over the lowest form's orientations, and a positive migration volume means that pressure raises the barrier. Under biaxial strain the crystal is a film on the named plane with a free face, and under uniaxial stress a bar along the named direction with free sides, both by linear elasticity. Slopes are for the printed orientation under each equivalent plane or direction. The series takes at each sign the one that lowers the energy most, as if the defect could turn, and does so for the form and the saddle separately, so it gives the easiest copy of this hop, which needn't be enough for long-range travel. The barrier's slopes hold only while a strain splits the lowest form's orientations by less than kT.", "notes": ["In its lowest form the added Cu has taken a site of Be, and the atom between the sites is the Be that it ousted.", "Another saddle on the path lay within 0.15 eV of this one, and could become the highest under strain.", "Another form lay within 0.15 eV of the lowest, and could fall below it under strain.", "Another path's top lay within 0.15 eV of this saddle, and could come lower under strain.", "This charge needn't be the stable one at a given Fermi level.", "Without strain, one such path runs only within one plane, or any equivalent one, and the search found none as low that spreads further.", "All the methods share a supercell and k-point that needn't have the host's symmetry. Where an unpaired electron has nearly equal orbitals to choose from, that can pick one or turn the dipole."], "host_crystal": {"space_group": "P6_3mc", "a_b_c_Å": {"r²SCAN": [2.691, 2.691, 4.371], "HSE06": [2.684, 2.684, 4.357], "PBEsol": [2.692, 2.692, 4.371]}, "volume_per_atom_Å3": {"r²SCAN": 6.85, "HSE06": 6.8, "PBEsol": 6.86}, "bulk_modulus_GPa": {"r²SCAN": 225, "HSE06": 228, "PBEsol": 217}, "elastic_constants_in_r²SCAN_GPa": {"C11": 462, "C12": 125, "C13": 87, "C33": 501, "C44": 149, "C66": 168}, "band_gap_eV": {"r²SCAN": 8.56, "HSE06": 9.65, "PBEsol": 7.52}, "gap_under_pressure_meV_per_GPa": {"r²SCAN": 49.3, "HSE06": 50.0, "PBEsol": 48.1}}, "lowest_form": {"charge": 0, "net_spin_μB": 1, "structure_in_r²SCAN": {"point_group_within_0.04_Å": "m", "in_words": "One Cu has 3 O at 1.90 to 1.97 Å, 1 Be at 2.00 Å and 1 O at 2.21 Å, and lies 0.18 Å from a site of Be, which in the perfect crystal has 4 neighbours at a mean 1.65 Å. One Be lies between the sites, with 3 O at 1.59 to 1.61 Å, 1 Cu at 2.00 Å and 3 Be at 2.02 to 2.07 Å. The host's other largest moves are O by 0.42 Å, O by 0.42 Å and O by 0.39 Å. The largest moments, in μB, are 0.23 on Cu and 0.17 on Be.", "nearest_atoms_Å": ["Cu 0.61 0.35 -0.71", "Be -0.61 -0.35 0.71", "O 0.59 0.34 1.50", "O -0.69 -1.89 1.19", "O -1.98 0.34 1.19", "O 2.21 1.28 -1.17", "O 0.73 -1.53 -1.28", "O -0.96 1.40 -1.28", "Be 0.79 -1.25 1.85", "Be -0.69 1.31 1.85", "Be -2.15 -1.24 1.78"]}, "Bader_charges_and_volumes_in_r²SCAN": "Cu +0.32 e and 11.1 Å³; Be +1.34 e and 2.6 Å³; the perfect host's Be +1.76 e and 1.4 Å³; the perfect host's O -1.76 e and 12.3 Å³", "elastic_dipole_eV": {"r²SCAN": [20.9, 21.9, 35.3, -0.1, -0.2, -0.9], "HSE06": [21.6, 22.3, 35.3, -0.2, -0.3, -0.7], "PBEsol": [20.0, 21.1, 33.4, -0.1, -0.1, -1.0]}, "relaxation_volume_Å3": {"r²SCAN": 18.6, "HSE06": 18.6, "PBEsol": 18.3}}, "saddle": {"charge": 0, "net_spin_μB": 1, "structure_in_r²SCAN": {"point_group_within_0.04_Å": "1", "in_words": "One Cu lies between the sites, with 1 O at 1.82 Å, 5 Be at 1.93 to 2.21 Å, 1 O at 1.98 Å, 1 O at 2.17 Å and 1 Be at 2.46 Å. One O has 3 Be at 1.54 to 1.70 Å and 1 Cu at 1.82 Å, and lies 0.64 Å from a site of O, which in the perfect crystal has 4 neighbours at a mean 1.65 Å. The host's other largest moves are Be by 0.64 Å, O by 0.33 Å and Be by 0.31 Å. The largest moments, in μB, are 0.25 on Cu, 0.12 on O and 0.11 on Be.", "nearest_atoms_Å": ["O 0.47 0.38 0.68", "Cu -0.47 -0.38 -0.68", "Be 1.80 1.16 0.71", "Be -0.96 1.19 0.76", "Be 0.48 -1.31 0.86", "Be 0.38 0.38 -2.25", "O -0.97 -2.04 0.27", "Be -0.98 -1.98 -1.90", "O -2.35 0.35 0.10", "O 0.47 -1.35 -2.42", "Be -2.31 0.34 -1.67", "Be -2.34 -1.24 0.67"]}, "Bader_charges_and_volumes_in_r²SCAN": "Cu -0.12 e and 11.3 Å³; O -1.64 e and 11.0 Å³", "elastic_dipole_eV": {"r²SCAN": [21.0, 20.5, 41.1, -0.2, 1.5, 0.0], "HSE06": [21.1, 20.8, 42.1, -0.3, 1.5, -0.2], "PBEsol": [20.7, 20.0, 38.9, -0.4, 1.4, 0.0]}, "relaxation_volume_Å3": {"r²SCAN": 19.6, "HSE06": 19.7, "PBEsol": 19.5}}, "hop": {"largest_moves_between_its_ends": "Cu by (-0.9, -0.5, 0.4) Å", "barrier_eV": {"r²SCAN": 0.71, "HSE06": 0.8, "PBEsol": 0.55}, "migration_dipole_eV": {"r²SCAN": [-0.4, -0.9, 5.8, -0.2, 1.5, 0.0], "HSE06": [-0.9, -1.2, 6.7, -0.3, 1.5, -0.2], "PBEsol": [0.1, -0.5, 5.5, -0.4, 1.4, 0.0]}, "migration_volume_Å3": {"r²SCAN": 1.1, "HSE06": 1.1, "PBEsol": 1.3}, "slopes_of_the_barrier": {"meV_per_%_of_biaxial_strain": {"(0 0 1)": {"r²SCAN": 34, "HSE06": 45, "PBEsol": 25}}, "meV_per_%_of_strain_under_uniaxial_stress": {"[1 0 0]": {"r²SCAN": 9, "HSE06": 15, "PBEsol": 5}, "[1 1 0], [0 1 0]": {"r²SCAN": 14, "HSE06": 18, "PBEsol": 11}}}, "classical_rates_with_an_assumed_prefactor_of_1e13_per_s": {"at_400_°C": {"log10_of_hops_per_s": {"r²SCAN": 7.7, "HSE06": 7.0, "PBEsol": 8.9}, "factor_at_1_GPa_of_pressure": {"r²SCAN": 0.89, "HSE06": 0.89, "PBEsol": 0.87}, "range_of_the_methods_in_decades": 1.8}}}, "agreement_of_the_methods": "Each of the defect's volumes and slopes has 3 methods. Of the 6 that aren't close to zero, they agree on every sign, and their range is a median 26% of the largest size.", "series_in_r²SCAN": {"hydrostatic_pressure": {"volume_change_%": [-1.5, 0.0, 1.5], "pressure_GPa": [3.47, 0.0, -3.27], "lowest_form": {"change_in_formation_energy_meV": [395, 0, -386], "mean_distance_from_Cu_to_its_3_nearest_O_Å": [1.941, 1.95, 1.958]}, "saddle": {"change_in_formation_energy_meV": [420, 0, -406], "mean_distance_from_Cu_to_its_2_nearest_O_Å": [1.887, 1.898, 1.909]}, "barrier_eV": [0.733, 0.708, 0.688]}, "biaxial_strain_on_(0 0 1)": {"strain_%": [-2.0, -1.0, 0.0, 1.0, 2.0], "stress_GPa": [-12.19, -5.82, 0.0, 5.32, 10.16], "volume_change_per_unit_strain": 1.65, "lowest_form": {"change_in_formation_energy_meV": [593, 302, 0, -310, -625], "mean_distance_from_Cu_to_its_3_nearest_O_Å": [1.92, 1.934, 1.95, 1.967, 1.985]}, "saddle": {"change_in_formation_energy_meV": [528, 268, 0, -276, -560], "mean_distance_from_Cu_to_its_2_nearest_O_Å": [1.901, 1.897, 1.898, 1.902, 1.903]}, "barrier_eV": [0.643, 0.675, 0.708, 0.742, 0.773]}, "uniaxial_stress_along_[1 0 0]_unless_another_is_named": {"strain_%": [-1.0, 0.0, 1.0], "stress_GPa": [-4.33, 0.0, 4.08], "volume_change_per_unit_strain": 0.62, "lowest_form": {"direction": ["[1 0 0]", null, "[0 1 0]"], "change_in_formation_energy_meV": [106, 0, -130], "mean_distance_from_Cu_to_its_3_nearest_O_Å": [1.943, 1.95, 1.956]}, "saddle": {"direction": ["[1 1 0]", null, "[1 0 0]"], "change_in_formation_energy_meV": [100, 0, -109], "mean_distance_from_Cu_to_its_2_nearest_O_Å": [1.897, 1.898, 1.899]}, "barrier_eV": [0.702, 0.708, 0.729]}}, "run_times": ["r²SCAN relaxation and search for lower states of the perfect supercell, in the DFT code (224 atoms): 176 s on 8 vCPUs (AMD EPYC).", "r²SCAN relaxation and search for lower states, in the DFT code (225 atoms): 520 s on 8 vCPUs (Intel Xeon 6975P-C).", "r²SCAN relaxations and searches for lower states under strain of the perfect supercell, in the DFT code, 5 runs (224 atoms): 192 to 613 s each on 8 vCPUs (AMD EPYC).", "r²SCAN relaxations and searches for lower states under strain, in the DFT code (225 atoms): 2,062 s on 8 vCPUs (AMD EPYC 9755).", "r²SCAN saddle search and search for lower states, in the DFT code (225 atoms): 1,861 s on 8 vCPUs (AMD EPYC 9755).", "r²SCAN saddle searches and searches for lower states under strain, in the DFT code (225 atoms): 4,809 s on 8 vCPUs (AMD EPYC 9755).", "HSE06 relaxation and search for lower states of the perfect supercell, in the DFT code (224 atoms): 24 s on one H200.", "HSE06 relaxation and search for lower states, in the DFT code (225 atoms): 35 s on one H100.", "HSE06 saddle search and search for lower states, in the DFT code (225 atoms): 56 s on one H100.", "PBEsol relaxation and search for lower states of the perfect supercell, in the DFT code (224 atoms): 72 s on 8 vCPUs (AMD EPYC).", "PBEsol relaxation and search for lower states, in the DFT code (225 atoms): 311 s on 8 vCPUs (AMD EPYC 9755).", "PBEsol saddle search and search for lower states, in the DFT code (225 atoms): 431 s on 8 vCPUs (AMD EPYC 9755)."]}